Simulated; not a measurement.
{"formula": "TiIr4Zn2Ga", "space_group": "P4/mmm", "property": "electric field gradients and quadrupole couplings", "method": {"name": "r²SCAN", "program": "dft", "known_error": "In our tests on 74 crystals, 83 quadrupole couplings of various elements lay typically 10% from the measured ones, and within 25% four times in five, though small ones can be far off."}, "notes": ["Spin–orbit coupling is left out, which can move the gradients at and beside Ir. In our tests it moved some heavy elements' by next to nothing, and Bi's in Bi₂Se₃ by over half."], "caution": "Some of these results are doubtful; see the notes after them.", "structure": {"cell": {"a": 4.264, "c": 6.082}, "sites": [["Ti", "1a", 0, 0, 0], ["Ir", "4i", 0, 0.5, 0.2538], ["Zn", "1b", 0, 0, 0.5], ["Zn", "1c", 0.5, 0.5, 0], ["Ga", "1d", 0.5, 0.5, 0.5]], "relaxed_in": "r²SCAN", "starting_structure": "a calculated one from the Open Quantum Materials Database"}, "values": {"sites": null}, "ground_state": {"method": "r²SCAN", "program": "dft", "energy_above_hull_meV_per_atom": 0, "magnetic_order": "none"}, "notes_on_the_results": {"notes": ["The gradients are for atoms at rest. Vzz is the tensor's principal value of largest size, in 10²¹ V/m², and η its asymmetry. C_Q is the size of eQVzz/h, for ¹⁹¹Ir, which has spin 3/2 and Q = +816 mb (Stone, IAEA, INDC(NDS)-0833, 2021). A site's number counts its element's sites in the structure's order. None is given as a value, since a gradient at Ir didn't settle.", "The gradient at Ir didn't settle, since its Vzz of about −2.47 changes by 0.75 on a coarser mesh of k-points.", "Vzz at other sites: Ti −0.43, Zn1 −1.87, Zn2 +1.68, Ga +0.13.", "At another element's site that isn't called unsure, a coarser mesh of k-points may change the gradient by up to a quarter, or by 0.04 × 10²¹ V/m² where it is small."]}, "run_times": {"this_property": ["r²SCAN single point with electric field gradients (8 atoms, 3,528 k-points, 800 eV cutoff): 36 s on 16 vCPUs (AMD EPYC).", "r²SCAN single point with electric field gradients (8 atoms, 1,694 k-points, 800 eV cutoff): 88 s on 4 vCPUs (AMD EPYC).", "Together these used 15 vCPU-minutes."]}}